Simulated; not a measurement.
{"formula": "CsMnHP3O10", "space_group": "C2", "property": "surface energy and band edges", "of": {"face": "(0 1 0)", "terminations": ["Mn, with 2 O at 0.10 Å beneath it as cut", "HO2, with 2 O at 0.67 Å beneath it as cut"]}, "method": {"name": "r²SCAN+U (U = 1.7 eV on Mn) on a slab", "program": "dft"}, "notes": ["The cut breaks 7.4 Cs–O (3.13 to 3.25 Å) and 3.7 Mn–O (1.93 Å) bonds per nm², for the two new faces together.", "The slab's two sides differ, so its energy and stress are their means, and any pair of numbers is in the order of the terminations.", "With a U, the d or f electrons at a face may have several states, and no other was sought.", "The slab is bare and stoichiometric. A learned potential (PET-OMat) chose its cut.", "The remaining notes are on the crystal's structure and ground state.", "In our tests on oxides, the gap in r²SCAN with a U missed measured ones by 0.5 eV on average, and was about as often too wide as too narrow.", "r²SCAN+U can choose the wrong magnetic order, or give one to a crystal that really has none."], "caution": "Some of these results are doubtful; see the notes after them.", "structure": {"cell": {"a": 8.998, "b": 8.678, "c": 6.55, "beta": 113.43}, "sites": [["Cs", "2a", 0, 0, 0], ["Mn", "2b", 0, 0.6671, 0.5], ["H", "2b", 0, 0.2516, 0.5], ["P", "2a", 0, 0.5675, 0], ["P", "4c", 0.177, 0.3836, 0.3931], ["O", "4c", 0.0532, 0.2563, 0.359], ["O", "4c", 0.0653, 0.6553, 0.8584], ["O", "4c", 0.1414, 0.4526, 0.1493], ["O", "4c", 0.1492, 0.8314, 0.5204], ["O", "4c", 0.1634, 0.5139, 0.5408]], "relaxed_in": "r²SCAN+U (U = 1.7 eV on Mn)", "starting_structure": "a measured one from the Crystallography Open Database", "slab": {"atoms": 160, "thickness_A": 21.7, "surface_cell": {"a": 9.0, "b": 12.6, "gamma": 72.5}}}, "values": {"mean_surface_energy_J_per_m2": null, "ionisation_energy_eV": null, "electron_affinity_eV": null}, "ground_state": {"method": "r²SCAN+U", "program": "dft", "energy_above_hull_meV_per_atom": 0, "magnetic_order": "antiferromagnetic"}, "notes_on_the_results": {"notes": ["As cut, the slab seems to have an electric field inside, from a polar cut or from charge that passes between its sides, and it wasn't relaxed. Another termination of this face needn't have one. Such a field tilts a slab's levels, and makes its energy depend on its thickness. So its figures are unreliable, and none is given as a value."], "on_the_method": {"known_error": "None applies, since it gives no value."}}, "run_times": {"this_property": ["The learned potential PET-OMat, first guess at the structure, which DFT may not use (32 atoms): 13 s on 4 vCPUs (AMD EPYC).", "The learned potential PET-OMat, screening and relaxations of candidate slabs, 5 runs: from 3.1 min (at most 96 atoms, 1 face) to 11 min (at most 96 atoms, 9 faces) on 16 vCPUs, summing to 32 min.", "r²SCAN+U single point, 18 runs (spin-polarised): from 14 s (32 atoms, 36 k-points) to 12 min (96 atoms, 45 k-points, cell with vacuum) on 16 vCPUs, summing to 67 min.", "r²SCAN+U single point (160 atoms, 35 k-points, spin-polarised, cell with vacuum): 14 min on 32 vCPUs (AMD EPYC).", "r²SCAN+U relaxation in a fixed cell, 8 runs (spin-polarised): from 57 s (32 atoms, 36 k-points, 8 steps) to 12 min (96 atoms, 18 k-points, cell with vacuum, 9 steps) on 16 vCPUs (AMD EPYC), summing to 34 min.", "r²SCAN+U single point with band energies, 3 runs (spin-polarised): from 13 s (32 atoms, 18 k-points, bands at 1 k-point) to 12 min (96 atoms, 45 k-points, bands at 17 k-points, cell with vacuum) on 16 vCPUs (AMD EPYC), summing to 21 min.", "HSE06 single point with band energies (32 atoms, 18 k-points, bands at 2 k-points, spin-polarised): 55 s on 16 vCPUs (AMD EPYC).", "HSE06 single point, unfinished (64 atoms, 8 k-points, spin-polarised, cell with vacuum): 13 h on 16 vCPUs (Intel Xeon).", "HSE06 single point (96 atoms, 2 k-points, spin-polarised, cell with vacuum): 30 min on 32 vCPUs (AMD EPYC).", "Together these used 265 vCPU-hours.", "These runs were for 4 cuts of its faces together."]}}